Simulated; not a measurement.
{"formula": "Ti2Ni5Cu", "space_group": "I4/mmm", "property": "orbital make-up of the electronic states", "method": {"name": "r²SCAN, with Löwdin's projections of the states", "program": "our DFT code", "known_error": "In our tests on 61 crystals, our DFT code and VASP agreed within 0.05 eV on a centre and 1 point on a share nine times in ten, but another choice of orbitals often changes a share by 10 to 60% of itself, and typically moves a centre by 0.1 eV, or by 0.3 for an early metal's d and 0.7 for a metal's p."}, "notes": ["Our DFT code projects the states on free atoms' orbitals, made orthogonal by Löwdin's method, and our own script averages over energy, so counts and shares are approximate.", "A shell's centre is the mean energy of the middle 80% of its filled states, over all its element's atoms, and its marks are the means around their 10% and 90% points. Its count includes its share of the bonds, so a formally empty shell has one too.", "Energies are from the Fermi level, and states are counted down to −12 eV, or −17 for Ti 3d. A shell may have gaps between its marks, so its centre is a mean and needn't be a level. Weight in a distant band can pull a mark far out, and the centre too.", "Densities of states are of both spins, and are converged to about 5%, except beside narrow peaks and in dips. Those at the Fermi level are averaged over about 0.1 eV, so beside a steep edge they take in its tail.", "The rest of the states lies in shells that aren't named, such as most elements' outer s, or in no orbital, as between the atoms. Most metals' empty p shells aren't projected on, so their neighbours' counts and shares take in part of that weight."], "values": {"filled_shells": {"Ti 3d": {"electrons_per_atom": 2.9, "centre_eV": -3.35, "lower_mark_eV": -5.4, "upper_mark_eV": -0.9}, "Ni 3d": {"electrons_per_atom": 8.8, "centre_eV": -2.84, "lower_mark_eV": -4.5, "upper_mark_eV": -1.6}, "Cu 3d": {"electrons_per_atom": 9.7, "centre_eV": -4.24, "lower_mark_eV": -5.3, "upper_mark_eV": -2.6}}, "states_at_the_fermi_level_per_eV_per_atom": 1.2, "mean_states_per_eV_per_atom_in_ranges_from_the_fermi_level": {"−1.5 to 0 eV": 0.42, "−0.3 to 0 eV": 0.44, "0 to 0.3 eV": 2.29, "0 to 1.5 eV": 1.24}, "shares_at_the_fermi_level_percent": {"Ti 3d": 44, "Ni 3d": 31, "Cu 3d": 4, "the rest": 22}, "states_at_the_fermi_level_per_eV_per_atom_of_its_element": {"Ti 3d": 2.1, "Ni 3d": 0.59, "Cu 3d": 0.34}}, "structure": {"cell": {"a": 5.161, "c": 6.989}, "sites": [["Ti", "4c", 0, 0.5, 0], ["Ni", "2a", 0, 0, 0], ["Ni", "8f", 0.25, 0.25, 0.25], ["Cu", "2b", 0, 0, 0.5]], "relaxed_in": "r²SCAN", "starting_structure": "a calculated one from the Alexandria database"}, "ground_state": {"method": "r²SCAN", "program": "our DFT code", "energy_above_hull_meV_per_atom": 95, "magnetic_order": "none"}, "notes_on_the_results": {"notes": ["Within 1.5 eV of the Fermi level the density of states, per eV and atom and averaged over about 0.1 eV, is highest (2.41) at +0.15 eV. It stays above half of that from +0.03 to +0.68 eV. Within 1.5 eV of the Fermi level it is lowest (0.048) at −0.65 eV."]}, "run_times": {"this_property": ["Our DFT code, r²SCAN single point with density of states (8 atoms, 10×10×10 k-mesh, 18×18×18 k-mesh for the density of states): 21 s on 16 vCPUs (AMD EPYC)."]}}